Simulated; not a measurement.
{"formula": "K2LiVSe4", "space_group": "Fddd", "property": "relaxed structure and formation energy", "method": {"name": "r²SCAN+rVV10", "program": "dft"}, "notes": ["A learned potential took the relaxation's first steps, and DFT finished it. No distortion of lower symmetry was looked for, except any that an order of spins or orbitals brings, so the crystal may be unstable against one.", "The hull is built from a list of measured and predicted phases of these elements, in the same method. Most of those were relaxed by a learned potential and then loosely by DFT, which in a few left the potential's cell as it was.", "In our tests the cohesive energies of 22 transition metals missed by 0.4 eV per atom on average, and a compound carries its elements' errors in proportion.", "The formation energy is relative to bcc K, bcc Li, bcc V and trigonal Se.", "Our list of phases has no other structure of this formula, so none was compared.", "The gap in r²SCAN+rVV10 is typically 20 to 30% too narrow, by our tests."], "structure": {"origin_choice": 2, "cell": {"a": 6.006, "b": 13.003, "c": 22.859}, "sites": [["K", "16g", 0.125, 0.125, 0.4444], ["Li", "8a", 0.125, 0.125, 0.125], ["V", "8b", 0.125, 0.125, 0.625], ["Se", "32h", 0.0937, 0.2734, 0.9324]], "relaxed_in": "r²SCAN+rVV10", "before_relaxation": {"source": "a calculated one, made by putting other elements into a structure from the Materials Project or the Crystallography Open Database and relaxing it with the learned potential PET-OMat", "space_group": "Fddd", "origin_choice": 2, "cell": {"a": 6.071, "b": 13.514, "c": 23.407}, "sites": [["K", "16g", 0.125, 0.125, 0.4449], ["Li", "8a", 0.125, 0.125, 0.125], ["V", "8b", 0.125, 0.125, 0.625], ["Se", "32h", 0.093, 0.2758, 0.9312]]}}, "values": {"formation_energy_eV_per_atom": -1.218, "energy_above_hull_meV_per_atom": 0, "cohesive_energy_eV_per_atom": 3.62, "band_gap_eV": 1.32, "gap_is_direct": false, "least_direct_gap_eV": 1.33, "density_g_per_cm3": 3.36, "volume_Å3_per_atom": 27.89, "magnetic_order": "none", "dimensions_of_bonding": 3, "is_polar": false, "nearest_neighbours_Å": {"V–Se": 2.28, "Li–Se": 2.51, "K–Se": 3.38}, "neighbours": {"K": "8 Se at 3.38 to 3.74 Å", "Li": "4 Se at 2.51 Å [LiSe₄ tetrahedron, angles 96 to 117°]", "V": "4 Se at 2.28 Å [VSe₄ tetrahedron]", "Se": "1 V at 2.28 Å, 1 Li at 2.51 Å and 4 K at 3.38 to 3.74 Å"}, "shortest_distances_of_other_pairs_Å": {"Li–V": 3.0, "K–Li": 3.92, "K–V": 3.92}, "lowest_mixture_of_other_formulas": [{"formula": "K3VSe4", "space_group": "Pnma", "share_of_atoms": 0.667, "formation_energy_eV_per_atom": -1.254, "structure_is_from": "Alexandria"}, {"formula": "Li2Se", "space_group": "Fm-3m", "share_of_atoms": 0.156, "formation_energy_eV_per_atom": -1.42, "structure_is_from": "the Materials Project"}, {"formula": "LiV2Se4", "space_group": "C2/m", "share_of_atoms": 0.146, "formation_energy_eV_per_atom": -1.047, "structure_is_by_analogy": true}, {"formula": "Se", "share_of_atoms": 0.031}], "energy_above_that_mixture_meV_per_atom": -7}, "notes_on_the_results": {"notes": ["Through its 4 Se, Li shares edges with 2 V. Through its 4 Se, V shares edges with 2 Li. That count leaves out K.", "The relaxed crystal is itself among the listed phases, one from our own calculations.", "No moments survive from a start with parallel spins.", "The band gap is indirect, from the zone-boundary point k = (0, 0, 1) to Γ. At their nearest, the two edges' k-points lie 0.27 Å⁻¹ apart. The least direct gap lies at Γ. Here k is in the reciprocal axes of the conventional cell."], "on_the_method": {"known_error": "On compounds with a large volume per atom in our tests, it missed measured formation enthalpies by 0.06 eV per atom and volumes by 1.7% on average. Its competing phases and elements may have used any of our builds. Put on one zero, their energies agreed within 0.13 meV per atom in nine of ten, but about one magnetic run in fifty ended in another state."}}, "run_times": {"relaxation_and_ground_state": ["The learned potential PET-OMat, first guess at the structure, which DFT may not use (16 atoms): 8 s on 4 vCPUs (Intel Xeon).", "r²SCAN+rVV10 single point (16 atoms, 20 k-points, spin-polarised): 35 s on 4 vCPUs (Intel Xeon).", "r²SCAN+rVV10 single point (16 atoms, 96 k-points): 7 s on 16 vCPUs (Intel Xeon).", "r²SCAN+rVV10 relaxation (16 atoms, 20 k-points, 6 steps): 9 s on 16 vCPUs (Intel Xeon).", "r²SCAN+rVV10 single point with band energies (16 atoms, 20 k-points, bands at 42 k-points): 9 s on 16 vCPUs (Intel Xeon).", "r²SCAN+rVV10 single point with band energies (16 atoms, 20 k-points, bands at 16 k-points): 29 s on 4 vCPUs (Intel Xeon).", "Together these used 11 vCPU-minutes."]}}